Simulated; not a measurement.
{"material": "A free film of tetragonal (P4₂/nmc) ZrO2 with (101) faces, 5 layers of cations thick, at its crystal's own lattice, with 1 × (O replaced by 2 Cl) on each face of the cell", "series": ["A free film of tetragonal (P4₂/nmc) ZrO2 with (101) faces, 5 layers of cations thick, at its crystal's own lattice, with both faces ended alike. What changes is the ending.", "A free film of a compound in the phase tetragonal (P4₂/nmc) with (101) faces, 5 layers of cations thick, at its crystal's own lattice, with 1 × (O replaced by 2 Cl) on each face of the cell. What changes is the compound.", "A free film of ZrO2 with faces that come from the fluorite cube's {111}, 5 layers of cations thick, at its crystal's own lattice, with 1 × (O replaced by 2 Cl) on each face of the cell. What changes is the phase and its face."], "method": "Plane-wave PAW DFT in VASP 6.6.1, with static nuclei and a 600 eV cutoff, on a neutral periodic film of Zr20O38Cl4 with 14 Å of vacuum and a dipole correction. It was cut from the crystal's r²SCAN+rVV10 structure (indexed on a cell of 3.595, 3.595 and 5.204 Å at 90.0°, 90.0° and 90.0°), with a face of 7.189 × 7.275 Å at 60.4°. Energies are on a 1×2 k-mesh that is shifted off Γ. Levels are on a 2×2 one with Γ, which can miss a band's edge, and so are HSE06's energies, as differences from r²SCAN+rVV10's. One-shot HSE06 is HSE06's energy and levels on r²SCAN+rVV10's orbitals, without self-consistency. There is no vibrational energy, substrate or electrode. The learned potential PET-MAD, with an electrostatic term of ours, relaxed 429 arrangements of a face on 1 cut of the crystal, with the inside held, and then 40 whole films. It also relaxed 2 starts made from the forms that like films take at another thickness or strain, in a smaller cell or in a like compound. With steps from PET-MAD, r²SCAN+rVV10 relaxed 3 structures, and this is the lowest that keeps the phase. The others ended +0.01 and +0.22 eV from it. No larger cell was searched, and no other phase unless this film or a like one fell into it. Every atom was free, with no symmetry. The other functionals' values are single points on that structure and on its crystal's. By our own marks, a film keeps its phase if at most a twentieth of its middle layers' bonds break, as few are new, and as vectors they lie within 0.3 Å of the crystal's on average, and keep 40% of the differences between their lengths. A bond that moves by over 1.2 Å counts as broken.", "known_errors": ["We have no measured energy for this sort of ending.", "The crystals' ionisation energies in HSE06, one-shot or self-consistent, against 9 from photoemission on oxides and GaN: 7% off on average (our mark is 10%), and 3 are too large in size; the changes between them are 71% off (mark 50%), and 24 of 27 go the right way. This missed our marks.", "A search with twice the effort, from another seed, found a lower form, by over 0.02 J/m², in 3 of 34 films with an ending or moved ions that keep their phase. The largest gain was 0.09 J/m², or 8% of their mean surface energy.", "The records give the forms so found, but a film with no such start may have missed as much.", "In PBEsol, Quantum ESPRESSO's energies for each area differ from VASP's by 1.1% on average, in 82 of our bare films.", "On average over the 319 of our bare ZrO2 films that had both, one-shot HSE06 differs from self-consistent HSE06 by 0.2% in the energy for each area, +0.05 eV (+0.6%) in the ionisation energy and +0.12 eV (+2.4%) in the gap."], "thickness_at_the_crystal's_density_nm": 1.48, "r²SCAN+rVV10_phase": "Of the 64 bonds that its middle has as cut, it has broken 0, and it has made 0 new. As vectors they lie 0.06 Å from the crystal's, and have 98% of the differences between their lengths. The coordination there is 6.7. So it keeps its phase.", "energies": {"about": "The film's energy over that of its crystal and the gases, for the area of its two faces, so it's their mean. The cell takes up 4 HCl and gives off 2 H2O, as free molecules at 0 K.", "surface_energy_J_per_m2": {"r²SCAN+rVV10": 0.668, "r²SCAN": 0.511, "PBEsol": 0.484, "LDA": 0.616, "one-shot HSE06": 0.446, "spread_as_percent_of_the_main_value": 33}, "the_compound's_usual_phase": "monoclinic (P2₁/c)", "the_film's_energy_over_that_phase's_crystal_and_the_gases_meV_per_cation": {"r²SCAN+rVV10": 250.4, "r²SCAN": 224.8, "PBEsol": 216.1, "LDA": 229.6, "one-shot HSE06": 223.1}, "its_own_crystal's_part_of_that_meV_per_cation": {"r²SCAN+rVV10": 60.9, "r²SCAN": 79.8, "PBEsol": 78.7, "LDA": 54.7, "one-shot HSE06": 96.6}, "coverage": "2.20 × (O replaced by 2 Cl) per nm²", "energy_of_the_change_from_the_bare_film_eV": {"for": "each (O replaced by 2 Cl)", "r²SCAN+rVV10": -2.251, "r²SCAN": -2.065, "PBEsol": -2.006, "LDA": -2.256, "one-shot HSE06": -2.027, "methods_agree_on_the_sign": "yes"}}, "r²SCAN+rVV10_stress": {"about": "The film's stress beyond its crystal's, as the mean of its two faces. It's positive where a face would shrink, and x is along the cell's first axis.", "surface_stress_N_per_m": {"xx": 1.61, "yy": 2.55, "xy": 0.02}}, "levels_eV": {"the_top's_vacuum_over_the_bottom's": {"r²SCAN+rVV10": 0.0, "r²SCAN": 0.0, "PBEsol": 0.0, "LDA": 0.0}, "about_the_edges": "Against the vacuum beside each face. The film's own edges are its last filled and first empty levels, wherever in the film they lie. The crystal's edges are those of the bulk, placed by the mean potential at the middle layers' cations, so they leave out surface states and confinement.", "the_film's_own_edges": {"r²SCAN+rVV10": {"top": {"ionisation_energy": 7.85, "electron_affinity": 3.94}, "bottom": {"ionisation_energy": 7.85, "electron_affinity": 3.95}, "gap": 3.91}, "one-shot HSE06": {"top": {"ionisation_energy": 8.53, "electron_affinity": 3.45}, "bottom": {"ionisation_energy": 8.53, "electron_affinity": 3.45}, "gap": 5.08}}, "the_crystal's_edges": {"r²SCAN+rVV10": {"top": {"ionisation_energy": 8.69, "electron_affinity": 4.1}, "bottom": {"ionisation_energy": 8.69, "electron_affinity": 4.1}, "gap": 4.59}, "one-shot HSE06": {"top": {"ionisation_energy": 9.41, "electron_affinity": 3.62}, "bottom": {"ionisation_energy": 9.41, "electron_affinity": 3.62}, "gap": 5.79}}, "change_in_the_crystal's_ionisation_energy_from_the_bare_film_as_the_faces'_mean": {"r²SCAN+rVV10": 1.11, "one-shot HSE06": 1.11, "methods_agree_on_the_sign": "yes"}}, "r²SCAN+rVV10_structure": {"about": "Coordinations are Hoppe's effective ones, with their weighted bond lengths. An anion's charge is Bader's, with its hydrogens'. A face's anions are those down to 1.2 Å under its outer layer of cations.", "space_group_within_0.05_A": "P-1", "its_cut_leaves_two_like_faces": true, "the_crystal": {"coordination": 6.7, "bond_A": 2.156, "bader_charge_e": 2.69, "anions": ["8 O on 4 cations at 2.23 Å, -1.34 e"]}, "layers_of_cations_from_the_top": {"coordination": [5.9, 6.7, 6.7, 6.7, 5.9], "bond_A": [2.177, 2.157, 2.159, 2.157, 2.177], "bader_charge_e": [2.64, 2.69, 2.69, 2.69, 2.64]}, "spacings_between_them_A": [2.959, 2.961, 2.961, 2.96], "their_changes_from_the_crystal's_percent": [0.1, 0.1, 0.1, 0.1], "each_face's_anions_and_any_foreign_ones_inside": {"top": ["1 Cl on 1 cation at 2.41 Å, -0.63 e", "1 Cl on 3 cations at 2.79 Å, -0.70 e", "6 O on 3 cations at 2.15 Å, -1.33 e", "1 O on 4 cations at 2.18 Å, -1.32 e"], "bottom": ["1 Cl on 1 cation at 2.41 Å, -0.63 e", "1 Cl on 3 cations at 2.79 Å, -0.70 e", "6 O on 3 cations at 2.15 Å, -1.33 e", "1 O on 4 cations at 2.18 Å, -1.32 e"]}, "cell_A": [[7.189, 0.0, 0.0], [3.595, 6.325, 0.0], [0.0, 0.0, 31.1]], "fractional_positions": {"Cl": "0.3849 0.3677 0.7752; 0.8836 0.6392 0.7440; 0.5357 0.0173 0.2561; 0.0345 0.2887 0.2248", "O": "0.4499 0.6262 0.7094; 0.9545 0.0870 0.7084; 0.4557 0.0640 0.7065; 0.0936 0.3263 0.6708; 0.5944 0.2801 0.6693; 0.1063 0.7189 0.6659; 0.6766 0.7247 0.6591; 0.2654 0.9519 0.6265; 0.7799 0.9629 0.6201; 0.8003 0.3822 0.6164; 0.2982 0.4019 0.6093; 0.4408 0.6223 0.5766; 0.9352 0.6154 0.5758; 0.4665 0.0528 0.5676; 0.9858 0.0499 0.5662; 0.1111 0.2824 0.5290; 0.6063 0.2808 0.5276; 0.1422 0.7122 0.5197; 0.6402 0.7157 0.5184; 0.7790 0.9407 0.4817; 0.2769 0.9443 0.4803; 0.8128 0.3756 0.4725; 0.3081 0.3739 0.4711; 0.4334 0.6066 0.4338; 0.9526 0.6037 0.4324; 0.4842 0.0410 0.4242; 0.9784 0.0342 0.4235; 0.1211 0.2545 0.3908; 0.6190 0.2743 0.3836; 0.6392 0.6935 0.3799; 0.1537 0.7047 0.3736; 0.7427 0.9317 0.3409; 0.3129 0.9377 0.3342; 0.8249 0.3763 0.3307; 0.3255 0.3302 0.3292; 0.9634 0.5924 0.2935; 0.4646 0.5694 0.2916; 0.9694 0.0302 0.2906", "Zr": "0.3002 0.4197 0.6996; 0.2745 0.9310 0.6911; 0.7715 0.9464 0.6855; 0.7732 0.4273 0.6854; 0.1200 0.7483 0.5978; 0.1209 0.2561 0.5962; 0.6217 0.7558 0.5941; 0.6111 0.2607 0.5928; 0.9639 0.0737 0.5010; 0.9618 0.5767 0.5003; 0.4573 0.0797 0.4997; 0.4553 0.5827 0.4991; 0.8082 0.3958 0.4073; 0.7978 0.9006 0.4059; 0.2985 0.4004 0.4038; 0.2994 0.9081 0.4023; 0.6460 0.2292 0.3147; 0.6475 0.7101 0.3145; 0.1445 0.7255 0.3090; 0.1191 0.2368 0.3004"}}, "run_times": ["a crystal's r²SCAN+rVV10 relaxation in VASP, with steps from PET-MAD, 2 runs (12 atoms): 274 to 305 s each on 16 vCPUs (AMD EPYC).", "a search of the faces with the learned potential PET-MAD, 5 runs (60 to 62 atoms): 182 to 395 s each on 16 vCPUs (AMD EPYC, Intel Xeon).", "a film's r²SCAN+rVV10 relaxation in VASP, with steps from PET-MAD, 5 runs (60 to 62 atoms): 805 to 1,699 s each on 16 vCPUs (AMD EPYC, Intel Xeon).", "relaxations with the learned potential PET-MAD, 4 runs (60 to 62 atoms): 29 to 88 s each on 8 vCPUs (AMD EPYC, Intel Xeon).", "a film's single points in VASP, in r²SCAN+rVV10, r²SCAN, PBEsol and the LDA, with Bader's charges by critic2, 2 runs (60 to 62 atoms): 1,095 to 1,473 s each on 16 vCPUs (AMD EPYC).", "a film's one-shot HSE06 single point in VASP, after one in r²SCAN+rVV10 (62 atoms): 807 s on 32 vCPUs (AMD EPYC).", "a crystal's single points in VASP, in r²SCAN+rVV10, r²SCAN, PBEsol and the LDA, with Bader's charges by critic2 (12 atoms): 263 s on 8 vCPUs (AMD EPYC).", "a crystal's one-shot HSE06 single point in VASP, after one in r²SCAN+rVV10, 3 runs (12 atoms): 183 to 312 s each on 8 vCPUs (AMD EPYC).", "a crystal's single points in VASP, in r²SCAN+rVV10, r²SCAN, PBEsol and the LDA, with Bader's charges by critic2, 2 runs (12 atoms): 155 to 179 s each on 16 vCPUs (AMD EPYC).", "a film's one-shot HSE06 single point in VASP, after one in r²SCAN+rVV10 (60 atoms): 1,284 s on 16 vCPUs (AMD EPYC).", "a molecule's r²SCAN+rVV10 relaxation in VASP, and its single points in the other functionals, 2 runs (2 to 3 atoms): 239 to 457 s each on 16 vCPUs (AMD EPYC)."]}